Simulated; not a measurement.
{"formula": "LiMg2In3", "space_group": "Cmmm", "property": "orbital make-up of the electronic states", "method": {"name": "r²SCAN, with Löwdin's projections of the states", "program": "our DFT code", "known_error": "In our tests on 61 crystals, our DFT code and VASP agreed within 0.05 eV on a centre and 1 point on a share nine times in ten, but another choice of orbitals often changes a share by 10 to 60% of itself, and typically moves a centre by 0.1 eV, or by 0.3 for an early metal's d and 0.7 for a metal's p."}, "notes": ["Our DFT code projects the states on free atoms' orbitals, made orthogonal by Löwdin's method, and our own script averages over energy, so counts and shares are approximate.", "A shell's centre is the mean energy of the middle 80% of its filled states, over all its element's atoms, and its marks are the means around their 10% and 90% points. Its count includes its share of the bonds, so a formally empty shell has one too.", "Energies are from the Fermi level, and states are counted down to −17 eV. A shell may have gaps between its marks, so its centre is a mean and needn't be a level. Weight in a distant band can pull a mark far out, and the centre too.", "Densities of states are of both spins, and are converged to about 5%, except beside narrow peaks and in dips. Those at the Fermi level are averaged over about 0.1 eV, so beside a steep edge they take in its tail.", "The rest of the states lies in shells that aren't named, such as most elements' outer s, or in no orbital, as between the atoms. Most metals' empty p shells aren't projected on, so their neighbours' counts and shares take in part of that weight.", "These states are calculated without spin–orbit coupling, which would split In 5p."], "values": {"filled_shells": {"In 5s": {"electrons_per_atom": 1.4, "centre_eV": -5.4, "lower_mark_eV": -8.3, "upper_mark_eV": -1.5}, "In 5p": {"electrons_per_atom": 2.7, "centre_eV": -2.83, "lower_mark_eV": -6.7, "upper_mark_eV": -0.6}}, "states_at_the_fermi_level_per_eV_per_atom": 0.32, "mean_states_per_eV_per_atom_in_ranges_from_the_fermi_level": {"−1.5 to 0 eV": 0.35, "−0.3 to 0 eV": 0.32, "0 to 0.3 eV": 0.34, "0 to 1.5 eV": 0.34}, "shares_at_the_fermi_level_percent": {"In 5p": 67, "In 5s": 15, "the rest": 18}, "states_at_the_fermi_level_per_eV_per_atom_of_its_element": {"In 5s": 0.099, "In 5p": 0.43}}, "structure": {"cell": {"a": 4.482, "b": 13.448, "c": 8.706}, "sites": [["Li", "4i", 0, 0.3331, 0], ["Mg", "2a", 0, 0, 0], ["Mg", "2d", 0, 0, 0.5], ["Mg", "4j", 0, 0.3335, 0.5], ["In", "4l", 0, 0.5, 0.2478], ["In", "8n", 0, 0.1679, 0.245]], "relaxed_in": "r²SCAN", "starting_structure": "a calculated one from the Alexandria database"}, "ground_state": {"method": "r²SCAN", "program": "our DFT code", "energy_above_hull_meV_per_atom": 10, "magnetic_order": "none"}, "notes_on_the_results": {"notes": ["Within 1.5 eV of the Fermi level the density of states, per eV and atom and averaged over about 0.1 eV, is highest (0.39) at −1.45 eV. Within 1.5 eV of the Fermi level it is lowest (0.30) at +0.70 eV."]}, "run_times": {"this_property": ["Our DFT code, r²SCAN single point with density of states (12 atoms, 256 k-points, 2,048-point k-mesh for the density of states): 51 s on 16 vCPUs (Intel Xeon)."]}}